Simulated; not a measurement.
{"material": "monolayer GeS on VN(100)", "family": "contacts to monolayer semiconductors", "design": {"channel": "GeS", "contact": "VN", "face": null}, "system": "monolayer GeS on VN(100)", "channel": "GeS", "contact": "VN", "contact_structure": "rock salt", "contact_face": "(100)", "method": "One unstrained sheet on a slab of the contact, relaxed in r²SCAN+rVV10 by our DFT code, with 0.1 eV of Gaussian smearing, from a structure that the learned potential PET-MAD had chosen and relaxed. The free sheet's HSE06 band edges, with spin–orbit shifts from r²SCAN in VASP, are placed by the electrostatic potential at the sheet's innermost atoms. The values are the cells' weighted mean.", "check_against_measurements": {"summary": "Against published spectra of 18 monolayers on clean conductors (such as those of Bruix et al.), hole barriers were 0.20 eV off (root mean square, and 0.64 at worst), and the change from one channel to another 0.13 eV off, while three monolayer transistors' electron barriers (Xing et al. and Liu et al.) were 0.16 to 0.63 eV under the calculated ones. The change from one contact to another is much less sure: in those spectra it was 0.23 eV off, no better than predicting no change (0.20), and in devices, mostly of thicker flakes that were calculated as one sheet, it was 0.34 eV off against 0.42, a gain that rests on one laboratory's series, with only 5 of 14 large calculated changes measured at half their size or more. One more measured contact gave no result, as its relaxation didn't settle. A later comparison, with one spectrum each of MoSSe, WSSe, PtTe₂, phosphorene, arsenene and PbI₂ (such as that of Sakano et al.), was worse: their hole barriers were 0.38 eV off (0.73 for phosphorene), and a change of channel 0.41 eV, against 0.73 for predicting none. Beyond those, only the dichalcogenides of Mo and W, PtSe₂, InSe and GaSe were compared. The other properties, the metallic compounds and most of the other contacts weren't.", "properties": {"electron barrier": {"bar": "missed, with an error of 0.23 eV in a change of contact in spectra, against 0.20 for predicting no change, though it met the bar in devices and, over all the spectra, for a change of channel", "least_change_taken_as_resolved": "0.45 eV"}, "hole barrier": {"bar": "missed, with an error of 0.23 eV in a change of contact in spectra, against 0.20 for predicting no change, though it met the bar in devices and, over all the spectra, for a change of channel", "least_change_taken_as_resolved": "0.45 eV"}}, "failed": {"a barrier's change between two contacts, against spectra": "an error in a change of 0.23 eV, against a bar of 0.40 and 0.20 for predicting no change, though it beat that against devices"}}, "limits": "This is an ideal, clean and static contact to an undoped sheet, unlike a metal that is evaporated straight onto one. The free sheet's edges are moved rigidly, which leaves out the contact's screening of the gap and the mixing of their states. Barriers read from transistors can be far lower. Only pure Fe, Co and Ni have spin, and no charge density wave is looked for, though a contact's free top layer can relax into one. The sheet can shift one thin slab's work function by up to about 0.3 eV.", "caution": "Some of these results are doubtful; see the notes after them.", "definitions": "The electron barrier is the sheet's conduction edge less the Fermi level, and the hole barrier the Fermi level less its valence edge. The spacing is between the two facing planes of atoms. The work of separation parts the two without letting either relax.", "free_sheet": {"structure": "puckered", "lattice_A": [3.532, 4.607], "ionisation_energy_eV": 5.555, "electron_affinity_eV": 3.155}, "values": {"electron_barrier_eV": 0.412, "hole_barrier_eV": 1.987, "work_function_of_slab_underside_eV": 3.771, "vacuum_level_change_on_adding_sheet_eV": -0.066, "rigid_work_of_separation_J_per_m2": 0.883, "spacing_between_outer_planes_A": 2.607}, "cells": [{"contact_thickness": "5 planes", "contact_strains": [0.0038, -0.0319], "area_A2": 65.09, "weight": 0.5, "values": {"electron_barrier_eV": 0.439, "hole_barrier_eV": 1.961, "work_function_of_slab_underside_eV": 3.763, "vacuum_level_change_on_adding_sheet_eV": -0.018, "rigid_work_of_separation_J_per_m2": 0.913, "spacing_between_outer_planes_A": 2.603}, "largest_force_eV_per_A": 0.037, "structure_from_learned_potential": {"cell_A": [[3.532, 4.607, 0.0], [-10.597, 4.607, 0.0], [0.0, 0.0, 27.755]], "symbols": ["Ge", "Ge", "S", "S", "Ge", "Ge", "S", "S", "Ge", "Ge", "S", "S", "Ge", "Ge", "S", "S", "V", "V", "V", "V", "V", "V", "V", "V", "N", "N", "N", "N", "N", "N", "N", "N", "V", "V", "V", "V", "V", "V", "V", "V", "N", "N", "N", "N", "N", "N", "N", "N", "V", "V", "V", "V", "V", "V", "V", "V", "N", "N", "N", "N", "N", "N", "N", "N", "V", "V", "V", "V", "V", "V", "V", "V", "N", "N", "N", "N", "N", "N", "N", "N", "V", "V", "V", "V", "V", "V", "V", "V", "N", "N", "N", "N", "N", "N", "N", "N"], "positions_A": [[-9.157, 10.659, 17.98], [-7.39, 12.983, 20.632], [-9.12, 11.314, 20.288], [-7.378, 13.59, 18.276], [-5.448, 10.878, 18.013], [-3.764, 13.195, 20.628], [-5.507, 11.525, 20.325], [-3.688, 13.826, 18.22], [-2.175, 5.873, 18.029], [-0.344, 8.234, 20.756], [-2.108, 6.684, 20.316], [-0.394, 8.942, 18.476], [-1.863, 10.875, 18.209], [-0.122, 13.113, 20.73], [-1.968, 11.604, 20.503], [-0.152, 13.922, 18.384], [-0.001, -0.156, 15.287], [-2.195, 1.896, 15.313], [-4.427, 3.511, 15.253], [-6.563, 5.119, 15.261], [1.714, 2.342, 15.306], [-0.391, 3.946, 15.272], [-2.508, 5.919, 15.304], [-4.962, 7.428, 15.27], [-8.628, 4.843, 15.422], [-0.222, 1.981, 15.447], [-2.408, 3.817, 15.449], [-4.606, 5.471, 15.453], [-6.88, 7.123, 15.474], [1.543, 4.321, 15.446], [-0.603, 6.086, 15.436], [-6.413, 3.19, 15.454], [-6.844, 7.198, 13.35], [1.546, 4.319, 13.35], [-0.662, 6.046, 13.35], [-6.403, 3.167, 13.35], [-8.61, 4.895, 13.35], [-0.221, 2.015, 13.35], [-2.429, 3.743, 13.35], [-4.636, 5.47, 13.35], [-4.857, 7.486, 13.369], [-7.065, 9.213, 13.369], [-2.208, 1.728, 13.369], [-4.416, 3.455, 13.369], [-6.623, 5.182, 13.369], [-8.831, 6.91, 13.369], [-0.442, 4.031, 13.369], [-2.649, 5.758, 13.369], [-6.623, 5.182, 11.406], [-8.831, 6.91, 11.406], [-0.442, 4.031, 11.406], [-2.649, 5.758, 11.406], [-4.857, 7.486, 11.406], [-7.065, 9.213, 11.406], [-2.208, 1.728, 11.406], [-4.416, 3.455, 11.406], [-4.636, 5.47, 11.225], [-6.844, 7.198, 11.225], [1.546, 4.319, 11.225], [-0.662, 6.046, 11.225], [-6.403, 3.167, 11.225], [-8.61, 4.895, 11.225], [-0.221, 2.015, 11.225], [-2.429, 3.743, 11.225], [-6.403, 3.167, 9.064], [-8.61, 4.895, 9.064], [-0.221, 2.015, 9.064], [-2.429, 3.743, 9.064], [-4.636, 5.47, 9.064], [-6.844, 7.198, 9.064], [1.546, 4.319, 9.064], [-0.662, 6.046, 9.064], [-4.416, 3.455, 9.231], [-6.623, 5.182, 9.231], [1.766, 2.303, 9.231], [-0.442, 4.031, 9.231], [-2.649, 5.758, 9.231], [-4.857, 7.486, 9.231], [3.532, 4.607, 9.231], [-2.208, 1.728, 9.231], [-2.649, 5.758, 7.268], [-4.857, 7.486, 7.268], [0.0, 0.0, 7.268], [-2.208, 1.728, 7.268], [-4.416, 3.455, 7.268], [-6.623, 5.182, 7.268], [1.766, 2.303, 7.268], [-0.442, 4.031, 7.268], [-0.662, 6.046, 7.0], [-6.403, 3.167, 7.0], [-8.61, 4.895, 7.0], [-0.221, 2.015, 7.0], [-2.429, 3.743, 7.0], [-4.636, 5.47, 7.0], [-6.844, 7.198, 7.0], [1.546, 4.319, 7.0]]}, "structure_after_dft": {"cell_A": [[3.532, 4.607, 0.0], [-10.597, 4.607, 0.0], [0.0, 0.0, 27.755]], "symbols": ["Ge", "Ge", "S", "S", "Ge", "Ge", "S", "S", "Ge", "Ge", "S", "S", "Ge", "Ge", "S", "S", "V", "V", "V", "V", "V", "V", "V", "V", "N", "N", "N", "N", "N", "N", "N", "N", "V", "V", "V", "V", "V", "V", "V", "V", "N", "N", "N", "N", "N", "N", "N", "N", "V", "V", "V", "V", "V", "V", "V", "V", "N", "N", "N", "N", "N", "N", "N", "N", "V", "V", "V", "V", "V", "V", "V", "V", "N", "N", "N", "N", "N", "N", "N", "N", "V", "V", "V", "V", "V", "V", "V", "V", "N", "N", "N", "N", "N", "N", "N", "N"], "positions_A": [[-9.09, 10.645, 17.95], [-7.305, 12.995, 20.554], [-9.049, 11.333, 20.254], [-7.294, 13.582, 18.186], [-5.385, 10.917, 17.953], [-3.666, 13.216, 20.552], [-5.406, 11.541, 20.282], [-3.611, 13.85, 18.129], [-2.033, 5.969, 18.026], [-0.209, 8.346, 20.715], [-2.019, 6.832, 20.408], [-0.268, 9.035, 18.41], [-1.712, 10.957, 18.068], [-0.048, 13.195, 20.652], [-1.858, 11.668, 20.404], [-0.009, 14.05, 18.186], [-0.022, -0.172, 15.307], [-2.175, 1.903, 15.324], [-4.366, 3.503, 15.268], [-6.725, 5.026, 15.314], [1.715, 2.321, 15.314], [-0.386, 4.05, 15.299], [-2.565, 5.852, 15.308], [-4.902, 7.414, 15.294], [-8.678, 4.845, 15.485], [-0.22, 2.001, 15.469], [-2.398, 3.842, 15.511], [-4.645, 5.449, 15.475], [-6.874, 7.086, 15.501], [1.556, 4.351, 15.482], [-0.593, 6.089, 15.483], [-6.4, 3.146, 15.505], [-6.844, 7.198, 13.437], [1.546, 4.319, 13.437], [-0.662, 6.046, 13.437], [-6.403, 3.167, 13.437], [-8.61, 4.895, 13.437], [-0.221, 2.015, 13.437], [-2.429, 3.743, 13.437], [-4.636, 5.47, 13.437], [-4.857, 7.486, 13.333], [-7.065, 9.213, 13.333], [-2.208, 1.728, 13.333], [-4.416, 3.455, 13.333], [-6.623, 5.182, 13.333], [-8.831, 6.91, 13.333], [-0.442, 4.031, 13.333], [-2.649, 5.758, 13.333], [-6.623, 5.182, 11.298], [-8.831, 6.91, 11.298], [-0.442, 4.031, 11.298], [-2.649, 5.758, 11.298], [-4.857, 7.486, 11.298], [-7.065, 9.213, 11.298], [-2.208, 1.728, 11.298], [-4.416, 3.455, 11.298], [-4.636, 5.47, 11.273], [-6.844, 7.198, 11.273], [1.546, 4.319, 11.273], [-0.662, 6.046, 11.273], [-6.403, 3.167, 11.273], [-8.61, 4.895, 11.273], [-0.221, 2.015, 11.273], [-2.429, 3.743, 11.273], [-6.403, 3.167, 9.138], [-8.61, 4.895, 9.138], [-0.221, 2.015, 9.138], [-2.429, 3.743, 9.138], [-4.636, 5.47, 9.138], [-6.844, 7.198, 9.138], [1.546, 4.319, 9.138], [-0.662, 6.046, 9.138], [-4.416, 3.455, 9.225], [-6.623, 5.182, 9.225], [1.766, 2.303, 9.225], [-0.442, 4.031, 9.225], [-2.649, 5.758, 9.225], [-4.857, 7.486, 9.225], [3.532, 4.607, 9.225], [-2.208, 1.728, 9.225], [-2.649, 5.758, 7.294], [-4.857, 7.486, 7.294], [0.0, 0.0, 7.294], [-2.208, 1.728, 7.294], [-4.416, 3.455, 7.294], [-6.623, 5.182, 7.294], [1.766, 2.303, 7.294], [-0.442, 4.031, 7.294], [-0.662, 6.046, 7.023], [-6.403, 3.167, 7.023], [-8.61, 4.895, 7.023], [-0.221, 2.015, 7.023], [-2.429, 3.743, 7.023], [-4.636, 5.47, 7.023], [-6.844, 7.198, 7.023], [1.546, 4.319, 7.023]]}}, {"contact_thickness": "6 planes", "contact_strains": [0.0038, -0.0319], "area_A2": 65.09, "weight": 0.5, "values": {"electron_barrier_eV": 0.386, "hole_barrier_eV": 2.014, "work_function_of_slab_underside_eV": 3.779, "vacuum_level_change_on_adding_sheet_eV": -0.114, "rigid_work_of_separation_J_per_m2": 0.852, "spacing_between_outer_planes_A": 2.61}, "largest_force_eV_per_A": 0.036, "structure_from_learned_potential": {"cell_A": [[3.532, 4.607, 0.0], [-10.597, 4.607, 0.0], [0.0, 0.0, 29.975]], "symbols": ["Ge", "Ge", "S", "S", "Ge", "Ge", "S", "S", "Ge", "Ge", "S", "S", "Ge", "Ge", "S", "S", "V", "V", "V", "V", "V", "V", "V", "V", "N", "N", "N", "N", "N", "N", "N", "N", "V", "V", "V", "V", "V", "V", "V", "V", "N", "N", "N", "N", "N", "N", "N", "N", "V", "V", "V", "V", "V", "V", "V", "V", "N", "N", "N", "N", "N", "N", "N", "N", "V", "V", "V", "V", "V", "V", "V", "V", "N", "N", "N", "N", "N", "N", "N", "N", "V", "V", "V", "V", "V", "V", "V", "V", "N", "N", "N", "N", "N", "N", "N", "N", "V", "V", "V", "V", "V", "V", "V", "V", "N", "N", "N", "N", "N", "N", "N", "N"], "positions_A": [[-6.825, 4.509, 20.24], [-5.138, 6.826, 22.865], [-6.898, 5.192, 22.547], [-5.067, 7.483, 20.472], [-3.303, 4.451, 20.43], [-1.544, 6.696, 22.975], [-3.381, 5.186, 22.726], [-1.587, 7.503, 20.651], [0.077, -0.297, 20.175], [1.818, 2.042, 22.838], [0.098, 0.363, 22.483], [1.844, 2.653, 20.487], [-0.04, 4.11, 20.205], [1.792, 6.468, 22.942], [0.03, 4.916, 22.496], [1.748, 7.169, 20.663], [0.02, 0.133, 17.483], [-2.212, 1.787, 17.429], [-4.356, 3.443, 17.425], [-6.669, 5.211, 17.475], [1.798, 2.245, 17.445], [-0.369, 4.186, 17.483], [-2.706, 5.712, 17.436], [-4.875, 7.352, 17.455], [-8.608, 4.857, 17.643], [-0.207, 2.091, 17.638], [-2.391, 3.753, 17.658], [-4.66, 5.417, 17.676], [-6.855, 7.212, 17.639], [1.588, 4.355, 17.615], [-0.672, 6.101, 17.657], [-6.417, 3.131, 17.598], [-6.844, 7.198, 15.639], [1.546, 4.319, 15.639], [-0.662, 6.046, 15.639], [-6.403, 3.167, 15.639], [-8.61, 4.895, 15.639], [-0.221, 2.015, 15.639], [-2.429, 3.743, 15.639], [-4.636, 5.47, 15.639], [-4.857, 7.486, 15.45], [-7.065, 9.213, 15.45], [-2.208, 1.728, 15.45], [-4.416, 3.455, 15.45], [-6.623, 5.182, 15.45], [-8.831, 6.91, 15.45], [-0.442, 4.031, 15.45], [-2.649, 5.758, 15.45], [-6.623, 5.182, 13.258], [-8.831, 6.91, 13.258], [-0.442, 4.031, 13.258], [-2.649, 5.758, 13.258], [-4.857, 7.486, 13.258], [-7.065, 9.213, 13.258], [-2.208, 1.728, 13.258], [-4.416, 3.455, 13.258], [-4.636, 5.47, 13.452], [-6.844, 7.198, 13.452], [1.546, 4.319, 13.452], [-0.662, 6.046, 13.452], [-6.403, 3.167, 13.452], [-8.61, 4.895, 13.452], [-0.221, 2.015, 13.452], [-2.429, 3.743, 13.452], [-6.403, 3.167, 11.438], [-8.61, 4.895, 11.438], [-0.221, 2.015, 11.438], [-2.429, 3.743, 11.438], [-4.636, 5.47, 11.438], [-6.844, 7.198, 11.438], [1.546, 4.319, 11.438], [-0.662, 6.046, 11.438], [-4.416, 3.455, 11.22], [-6.623, 5.182, 11.22], [1.766, 2.303, 11.22], [-0.442, 4.031, 11.22], [-2.649, 5.758, 11.22], [-4.857, 7.486, 11.22], [3.532, 4.607, 11.22], [-2.208, 1.728, 11.22], [-2.649, 5.758, 9.06], [-4.857, 7.486, 9.06], [0.0, 0.0, 9.06], [-2.208, 1.728, 9.06], [-4.416, 3.455, 9.06], [-6.623, 5.182, 9.06], [1.766, 2.303, 9.06], [-0.442, 4.031, 9.06], [-0.662, 6.046, 9.22], [-6.403, 3.167, 9.22], [-8.61, 4.895, 9.22], [-0.221, 2.015, 9.22], [-2.429, 3.743, 9.22], [-4.636, 5.47, 9.22], [-6.844, 7.198, 9.22], [1.546, 4.319, 9.22], [-2.429, 3.743, 7.264], [-4.636, 5.47, 7.264], [-6.844, 7.198, 7.264], [1.546, 4.319, 7.264], [-0.662, 6.046, 7.264], [-6.403, 3.167, 7.264], [-8.61, 4.895, 7.264], [-0.221, 2.015, 7.264], [-0.442, 4.031, 7.0], [-2.649, 5.758, 7.0], [-4.857, 7.486, 7.0], [-7.065, 9.213, 7.0], [-2.208, 1.728, 7.0], [-4.416, 3.455, 7.0], [-6.623, 5.182, 7.0], [-8.831, 6.91, 7.0]]}, "structure_after_dft": {"cell_A": [[3.532, 4.607, 0.0], [-10.597, 4.607, 0.0], [0.0, 0.0, 29.975]], "symbols": ["Ge", "Ge", "S", "S", "Ge", "Ge", "S", "S", "Ge", "Ge", "S", "S", "Ge", "Ge", "S", "S", "V", "V", "V", "V", "V", "V", "V", "V", "N", "N", "N", "N", "N", "N", "N", "N", "V", "V", "V", "V", "V", "V", "V", "V", "N", "N", "N", "N", "N", "N", "N", "N", "V", "V", "V", "V", "V", "V", "V", "V", "N", "N", "N", "N", "N", "N", "N", "N", "V", "V", "V", "V", "V", "V", "V", "V", "N", "N", "N", "N", "N", "N", "N", "N", "V", "V", "V", "V", "V", "V", "V", "V", "N", "N", "N", "N", "N", "N", "N", "N", "V", "V", "V", "V", "V", "V", "V", "V", "N", "N", "N", "N", "N", "N", "N", "N"], "positions_A": [[-6.807, 4.425, 20.166], [-5.106, 6.737, 22.757], [-6.868, 5.102, 22.495], [-5.042, 7.396, 20.33], [-3.24, 4.394, 20.293], [-1.534, 6.636, 22.879], [-3.354, 5.125, 22.649], [-1.53, 7.469, 20.522], [0.107, -0.39, 20.114], [1.849, 1.959, 22.733], [0.132, 0.259, 22.436], [1.878, 2.559, 20.351], [-0.0, 4.038, 20.161], [1.84, 6.406, 22.819], [0.042, 4.864, 22.469], [1.787, 7.071, 20.516], [0.022, 0.163, 17.478], [-2.109, 1.828, 17.449], [-4.512, 3.356, 17.448], [-6.702, 5.087, 17.479], [1.794, 2.293, 17.46], [-0.343, 4.195, 17.478], [-2.686, 5.722, 17.44], [-4.91, 7.274, 17.468], [-8.631, 4.845, 17.669], [-0.177, 2.136, 17.706], [-2.421, 3.762, 17.662], [-4.679, 5.348, 17.708], [-6.858, 7.178, 17.655], [1.619, 4.38, 17.67], [-0.64, 6.079, 17.697], [-6.482, 3.088, 17.71], [-6.844, 7.198, 15.646], [1.546, 4.319, 15.646], [-0.662, 6.046, 15.646], [-6.403, 3.167, 15.646], [-8.61, 4.895, 15.646], [-0.221, 2.015, 15.646], [-2.429, 3.743, 15.646], [-4.636, 5.47, 15.646], [-4.857, 7.486, 15.471], [-7.065, 9.213, 15.471], [-2.208, 1.728, 15.471], [-4.416, 3.455, 15.471], [-6.623, 5.182, 15.471], [-8.831, 6.91, 15.471], [-0.442, 4.031, 15.471], [-2.649, 5.758, 15.471], [-6.623, 5.182, 13.273], [-8.831, 6.91, 13.273], [-0.442, 4.031, 13.273], [-2.649, 5.758, 13.273], [-4.857, 7.486, 13.273], [-7.065, 9.213, 13.273], [-2.208, 1.728, 13.273], [-4.416, 3.455, 13.273], [-4.636, 5.47, 13.476], [-6.844, 7.198, 13.476], [1.546, 4.319, 13.476], [-0.662, 6.046, 13.476], [-6.403, 3.167, 13.476], [-8.61, 4.895, 13.476], [-0.221, 2.015, 13.476], [-2.429, 3.743, 13.476], [-6.403, 3.167, 11.456], [-8.61, 4.895, 11.456], [-0.221, 2.015, 11.456], [-2.429, 3.743, 11.456], [-4.636, 5.47, 11.456], [-6.844, 7.198, 11.456], [1.546, 4.319, 11.456], [-0.662, 6.046, 11.456], [-4.416, 3.455, 11.235], [-6.623, 5.182, 11.235], [1.766, 2.303, 11.235], [-0.442, 4.031, 11.235], [-2.649, 5.758, 11.235], [-4.857, 7.486, 11.235], [3.532, 4.607, 11.235], [-2.208, 1.728, 11.235], [-2.649, 5.758, 9.085], [-4.857, 7.486, 9.085], [0.0, 0.0, 9.085], [-2.208, 1.728, 9.085], [-4.416, 3.455, 9.085], [-6.623, 5.182, 9.085], [1.766, 2.303, 9.085], [-0.442, 4.031, 9.085], [-0.662, 6.046, 9.235], [-6.403, 3.167, 9.235], [-8.61, 4.895, 9.235], [-0.221, 2.015, 9.235], [-2.429, 3.743, 9.235], [-4.636, 5.47, 9.235], [-6.844, 7.198, 9.235], [1.546, 4.319, 9.235], [-2.429, 3.743, 7.279], [-4.636, 5.47, 7.279], [-6.844, 7.198, 7.279], [1.546, 4.319, 7.279], [-0.662, 6.046, 7.279], [-6.403, 3.167, 7.279], [-8.61, 4.895, 7.279], [-0.221, 2.015, 7.279], [-0.442, 4.031, 6.993], [-2.649, 5.758, 6.993], [-4.857, 7.486, 6.993], [-7.065, 9.213, 6.993], [-2.208, 1.728, 6.993], [-4.416, 3.455, 6.993], [-6.623, 5.182, 6.993], [-8.831, 6.91, 6.993]]}}], "notes_on_the_results": {"notes": ["some of the sheet's atoms lie about a bond's length from the contact's, so mixed states may lie in its gap"]}, "run_times": ["starting structure from the learned potential PET-MAD, 2 runs (96 to 112 atoms): 62 to 79 s each on 16 vCPUs (AMD EPYC).", "r²SCAN+rVV10 relaxation in our DFT code, 2 runs (96 to 112 atoms): 283 to 602 s each on 60 vCPUs (AMD EPYC, Intel Xeon).", "r²SCAN+rVV10 single point in our DFT code, 2 runs (96 to 112 atoms): 136 to 375 s each on 60 vCPUs (AMD EPYC, Intel Xeon).", "r²SCAN+rVV10 single points on the whole and its two parts in our DFT code, 2 runs (96 to 112 atoms): 115 to 315 s each on 60 vCPUs (AMD EPYC, Intel Xeon)."]}